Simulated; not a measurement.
{"formula": "PbYCuS3", "space_group": "Pnma", "property": "band gap", "method": {"name": "HSE06, without phonons or spin–orbit coupling, but for the values that name the coupling", "program": "dft", "known_error": "In our tests on 56 compounds of Tl, Pb or Bi, HSE06 without spin–orbit coupling missed the measured gap by 0.5 eV on average, and was usually too wide."}, "notes": ["The change that spin–orbit coupling makes to the gap is from HSE06 made self-consistent with it.", "In our tests on 16 gaps under 4 eV, HSE06 with the coupling was 0.2 eV narrower than measured on average, and it can be 1 eV narrower in an ionic crystal."], "structure": {"cell": {"a": 10.284, "b": 3.919, "c": 12.97}, "sites": [["Pb", "4c", 0.2187, 0.25, -0.0005], ["Y", "4c", 0.4801, 0.25, 0.2399], ["Cu", "4c", 0.2672, 0.25, 0.7213], ["S", "4c", 0.0947, 0.25, 0.6082], ["S", "4c", 0.2347, 0.25, 0.3256], ["S", "4c", 0.4532, 0.25, 0.6189]], "relaxed_in": "r²SCAN", "starting_structure": "a calculated one from the Materials Project"}, "values": {"band_gap_eV": 2.53, "gap_type": "direct", "valence_top_at": "Γ", "conduction_bottom_at": "Γ", "least_direct_gap_eV": 2.53, "band_gap_with_spin_orbit_eV": 2.09, "gap_type_with_spin_orbit": "indirect", "least_direct_gap_with_spin_orbit_eV": 2.25}, "ground_state": {"method": "r²SCAN", "program": "dft", "energy_above_hull_meV_per_atom": 0, "band_gap_eV": 1.89, "band_gap_with_spin_orbit_eV": 1.46, "magnetic_order": "none"}, "run_times": {"this_property": ["HSE06 single point with band energies (24 atoms, 24 k-points, bands at 5 k-points): 44 s on 32 vCPUs (AMD EPYC).", "HSE06 single point with band energies (24 atoms, 10 k-points, bands at 1 k-point): 26 s on 16 vCPUs (AMD EPYC).", "HSE06+SOC single point with band energies (24 atoms, 10 k-points, bands at 1 k-point): 2.2 min on 32 vCPUs (AMD EPYC).", "Together these used 1.7 vCPU-hours."]}}